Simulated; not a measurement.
{"formula": "YRuPd2Ga4", "space_group": "R-3m", "property": "plasma frequency and Fermi velocity", "method": {"name": "r²SCAN", "program": "The DFT code and BoltzTraP2 26.3.1", "known_error": "In our tests on 28 metals, its plasma frequencies missed the measured ones by 13% in the median and were mostly too high, most of all in the magnets Fe and FeSn, at 1.7 and 2.6 times the measured."}, "notes": ["BoltzTraP2 interpolated the bands from 198 irreducible k-points. The sums over the Fermi surface are at 300 K, without spin–orbit coupling. The plasma frequency is Drude's, unscreened. All electrons are taken to have one mean free path λ, which isn't calculated. Correlations that make electrons heavier are left out."], "structure": {"cell": {"a": 4.212, "c": 26.157}, "sites": [["Y", "3a", 0, 0, 0], ["Ru", "3b", 0, 0, 0.5], ["Pd", "6c", 0, 0, 0.2367], ["Ga", "6c", 0, 0, 0.1337], ["Ga", "6c", 0, 0, 0.4003]], "relaxed_in": "r²SCAN", "starting_structure": "a calculated one from the Alexandria database"}, "values": {"plasma_frequency_eV": 4.21, "rms_fermi_velocity_1e5_m_per_s": 5.22, "resistivity_times_mean_free_path_1e-16_ohm_m2": 16.1, "lowest_plasma_frequency_eV": 2.3, "highest_plasma_frequency_eV": 4.89, "resistivity_times_mean_free_path_along_best_axis_1e-16_ohm_m2": 12.1, "resistivity_times_mean_free_path_along_worst_axis_1e-16_ohm_m2": 46.7}, "ground_state": {"method": "r²SCAN", "program": "dft", "energy_above_hull_meV_per_atom": 82, "magnetic_order": "none"}, "notes_on_the_results": {"notes": ["The plasma frequency is 4.89 eV in the ab plane and 2.30 along c, with a root mean square of 4.21. On their own k-mesh, these sums have 0.42 states per eV and atom at the Fermi level.", "The resistivity times λ is 12.1 × 10⁻¹⁶ Ω m² in the ab plane and 46.7 along c, with a harmonic mean of 16.1."]}, "run_times": {"this_property": ["r²SCAN single point with band energies (8 atoms, 392 k-points, bands at 80 k-points): 11 s on 4 vCPUs (AMD EPYC).", "r²SCAN single point with band energies, 2 runs (8 atoms, 392 k-points): 12 s (bands at 198 k-points) and 16 s (bands at 320 k-points) on 16 vCPUs (Intel Xeon).", "BoltzTraP2, band interpolation and Boltzmann transport, 2 runs (8 atoms, 5 bands): 8 s (198 irreducible k-points) and 9 s (80 irreducible k-points) on 4 vCPUs (AMD EPYC).", "Together these used 9.3 vCPU-minutes."]}}